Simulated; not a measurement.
{"formula": "CrGeTe6", "space_group": "C2/m", "property": "relaxed structure and formation energy", "method": {"name": "r²SCAN+rVV10", "program": "dft", "known_error": "On layered crystals in our tests, it missed measured formation enthalpies by 0.08 eV per atom and volumes by 1.9% on average. Its competing phases and elements may have used any of our builds. Put on one zero, their energies agreed within 0.13 meV per atom in nine of ten, but about one magnetic run in fifty ended in another state."}, "notes": ["The values with spin–orbit coupling rest on a further run, with no atom moved and the spins started along c. All the others leave it out.", "The hull is built from a list of measured and predicted phases of these elements, in the same method. Most of those were relaxed by a learned potential and then loosely by DFT, which in a few left the potential's cell as it was.", "In our tests the cohesive energies of 22 transition metals missed by 0.4 eV per atom on average, and a compound carries its elements' errors in proportion.", "The states at the Fermi level are averaged over about 0.1 eV.", "A label such as Te1 counts that element's sites, in the structure's order.", "Through its 5 Te, Cr shares edges with 2 Cr. Through its 5 Te, Ge shares edges with 4 Ge.", "Our list of phases has no other structure of this formula, so none was compared.", "r²SCAN+rVV10 can give a metal moments that are too large, or that the real one lacks, and can choose the wrong order."], "caution": "Some of these results are doubtful; see the notes after them.", "values": {"formation_energy_eV_per_atom": -0.06, "energy_above_hull_meV_per_atom": 128, "cohesive_energy_eV_per_atom": 2.91, "band_gap_eV": 0.0, "states_at_fermi_level_per_eV_per_atom": 0.32, "unenhanced_sommerfeld_coefficient_mJ_per_K2_per_mol_of_atoms": 0.76, "density_g_per_cm3": 6.23, "volume_Å3_per_atom": 29.66, "magnetic_order": "ferromagnetic", "kind_of_order_is_decided_in_this_method": false, "net_moment_μB_per_formula_unit": 2.72, "formation_energy_with_spin_orbit_eV_per_atom": -0.06, "band_gap_with_spin_orbit_eV": 0.0, "states_at_fermi_level_with_spin_orbit_per_eV_per_atom": 0.32, "dimensions_of_bonding": 2, "is_polar": false, "nearest_neighbours_Å": {"Cr–Te": 2.67, "Cr–Ge": 2.69, "Ge–Te": 2.69, "Te–Te": 2.74}, "neighbours": {"Cr": "5 Te (1 at 2.67, 2 at 2.72 and 2 at 2.75 Å) and 1 Ge at 2.69 Å [2 more Te at 3.60 Å]", "Ge": "1 Cr at 2.69 Å and 5 Te (1 at 2.69, 2 at 2.80 and 2 at 3.12 Å) [2 more Te at 3.67 Å]", "Te1": "1 Cr at 2.67 Å and 4 Te (2 at 2.89 and 2 at 3.27 Å)", "Te2": "1 Te at 2.74 Å and 2 Ge at 3.12 Å", "Te3": "1 Te at 2.74 Å and 2 Cr at 2.75 Å", "Te4": "4 Te (2 at 2.89 and 2 at 3.28 Å, the nearest two 86° apart)", "Te5": "3 Ge (1 at 2.69 and 2 at 2.80 Å)", "Te6": "2 Cr at 2.72 Å (92° apart) and 2 Te at 3.27 Å"}, "shortest_distances_of_other_pairs_Å": {"Ge–Ge": 3.78, "Cr–Cr": 3.93}, "lowest_mixture_of_other_formulas": [{"formula": "CrGeTe3", "space_group": "R-3", "share_of_atoms": 0.625, "formation_energy_eV_per_atom": -0.301, "structure_is_from": "the Materials Project"}, {"formula": "Te", "share_of_atoms": 0.375}], "energy_above_that_mixture_meV_per_atom": 128}, "structure": {"cell": {"a": 14.31, "b": 3.926, "c": 17.167, "beta": 100.21}, "sites": [["Cr", "4i", 0.2073, 0, 0.2455], ["Ge", "4i", 0.2389, 0, 0.4047], ["Te", "4i", 0.0883, 0, 0.1066], ["Te", "4i", 0.108, 0, 0.6379], ["Te", "4i", 0.1766, 0, 0.7971], ["Te", "4i", 0.3392, 0, 0.991], ["Te", "4i", 0.3708, 0, 0.5376], ["Te", "4i", 0.4214, 0, 0.7428]], "relaxed_in": "r²SCAN+rVV10", "before_relaxation": {"source": "a calculated one from the Open Quantum Materials Database", "space_group": "C2/m", "cell": {"a": 14.722, "b": 3.906, "c": 17.633, "beta": 105.12}, "sites": [["Cr", "4i", 0.2324, 0, 0.2591], ["Ge", "4i", 0.2216, 0, 0.4061], ["Te", "4i", 0.0924, 0, 0.1187], ["Te", "4i", 0.1355, 0, 0.6535], ["Te", "4i", 0.1871, 0, 0.8182], ["Te", "4i", 0.3416, 0, 0.9815], ["Te", "4i", 0.3771, 0, 0.5371], ["Te", "4i", 0.4038, 0, 0.7427]]}}, "notes_on_the_results": {"notes": ["DFT reaches this structure both by itself and after a learned potential has taken the relaxation's first steps. No distortion of lower symmetry was looked for, except any that an order of spins or orbitals brings, so the crystal may be unstable against one.", "The crystal's relaxation moved far from the starting structure.", "The strongest bonds, judged by their lengths, form layers, and the shortest contact between those is Te–Te at 3.99 Å.", "The formation energy is relative to antiferromagnetic bcc Cr, diamond Ge and trigonal Te.", "The magnetic order is undecided, since the lowest states are too close to rank with confidence."]}, "run_times": {"relaxation_and_ground_state": ["The learned potential PET-OMat, first guess at the structure, which DFT may not use (16 atoms): 7 s on 4 vCPUs (Intel Xeon).", "r²SCAN+rVV10 single point, 14 runs (spin-polarised): from 10 s (16 atoms, 24 k-points) to 75 s (64 atoms, 24 k-points, light settings) on 16 vCPUs, summing to 5.8 min.", "r²SCAN+rVV10 relaxation, 7 runs (spin-polarised): from 25 s (16 atoms, 90 k-points, 2 steps) to 2.5 min (32 atoms, 108 k-points, 7 steps) on 16 vCPUs, summing to 9.7 min.", "r²SCAN+rVV10 single point with band energies (16 atoms, 216 k-points, bands at 152 k-points, spin-polarised): 2.0 min on 16 vCPUs (AMD EPYC).", "r²SCAN+rVV10 single point with density of states (16 atoms, 40 k-points, 320-point k-mesh for the density of states, spin-polarised): 40 s on 16 vCPUs (AMD EPYC).", "r²SCAN+rVV10+SOC single point with density of states (16 atoms, 40 k-points, 320-point k-mesh for the density of states): 95 s on 16 vCPUs (AMD EPYC).", "Together these used 5.3 vCPU-hours."]}}